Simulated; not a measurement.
{"formula": "LaAgSb2", "space_group": "P4/nmm", "property": "relaxed structure and ground state", "method": {"name": "PBE0", "program": "dft", "in_general": "The crystal is relaxed with density functional theory in a plane-wave PAW code, using PBE0, a hybrid functional with a quarter of exact exchange, with spin. DFT starts from a learned potential's guess (PET-MAD or PET-OMat) where that lies near the starting structure, and from the starting structure too where the guess goes far. A few collinear magnetic orders are tried wherever a moment survives, and the relaxation keeps the starting symmetry unless such an order lowers it. All this is at 0 K, for perfectly ordered crystals, without zero-point energy, spin–orbit coupling, a Hubbard U or long-range dispersion forces. Here r²SCAN relaxes each crystal first and searches its magnetic orders. PBE0 then relaxes it again on a coarser k-mesh, and its energy is corrected to the usual mesh by the change that r²SCAN shows between the two. In HSE06, where we tested it, that leaves an error of about 2 meV per atom in an insulator, and up to 20 in a metal. Where both functionals give a crystal no moments and a gap of over 0.15 eV, and r²SCAN shows that the coarser mesh displaces its structure, that is corrected in the same way."}, "notes": ["PBE0 began from r²SCAN's result, and ran on a coarser k-mesh. Its energy is corrected to the usual mesh by the change that r²SCAN shows between the two, which in a metal leaves it uncertain by 5 to 20 meV per atom."], "structure": {"origin_choice": 2, "cell": {"a": 4.386, "c": 11.041}, "sites": [["La", "2c", 0.25, 0.25, 0.2613], ["Ag", "2a", 0.75, 0.25, 0], ["Sb", "2b", 0.75, 0.25, 0.5], ["Sb", "2c", 0.25, 0.25, 0.8303]], "relaxed_in": "PBE0", "starting_structure": "a calculated one from the Materials Project", "before_relaxation": {"space_group": "P4/nmm", "origin_choice": 2, "cell": {"a": 4.403, "c": 11.067}, "sites": [["La", "2c", 0.25, 0.25, 0.263], ["Ag", "2a", 0.75, 0.25, 0], ["Sb", "2b", 0.75, 0.25, 0.5], ["Sb", "2c", 0.25, 0.25, 0.8333]]}}, "values": {"volume_Å3_per_atom": 26.55, "density_g_per_cm3": 7.67, "formation_energy_eV_per_atom": -0.904, "band_gap_eV": 0.0, "magnetic_order": "none"}, "notes_on_the_results": {"notes": ["Relaxed LaAgSb₂: space group P4/nmm, 8 atoms in the primitive cell, 26.55 Å³ per atom, 7.67 g/cm³", "Neighbours: La has 8 Sb (4 at 3.26 and 4 at 3.43 Å) and 4 Ag at 3.62 Å [distorted cuboctahedron]. Ag has 4 Sb at 2.88 Å, 4 Ag at 3.10 Å and 4 La at 3.62 Å. Sb1 has 4 Sb at 3.10 Å and 4 La at 3.43 Å. Sb2 has 4 Ag at 2.88 Å and 4 La at 3.26 Å.", "Formation energy: −0.904 eV per atom, from double hcp La (space group P6_3/mmc), fcc Ag (space group Fm-3m) and rhombohedral Sb (space group R-3m).", "Magnetism: no moments. No lower state with moments came from a search in r²SCAN.", "r²SCAN had relaxed the crystal to 26.88 Å³ per atom.", "Band gap (PBE0): none, so it is a metal."]}, "run_times": {"this_calculation": ["r²SCAN single point, 7 runs (8 atoms): from 5 s (144 k-points, light settings) to 9 s (384 k-points) on 4 vCPUs (AMD EPYC), summing to 52 s.", "r²SCAN relaxation (8 atoms, 196 k-points, 5 steps): 13 s on 4 vCPUs (AMD EPYC).", "r²SCAN relaxation (8 atoms, 384 k-points, 5 steps): 8 s on 16 vCPUs (AMD EPYC).", "PBE0 relaxation (8 atoms, 64 k-points, 4 steps): 2.2 min on 16 vCPUs (AMD EPYC).", "Together these used 42 vCPU-minutes."]}}